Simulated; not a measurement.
{"material": "amorphous SiO₂/largely crystalline HfO₂ with an oxide layer of 75% Ba and 25% Ag", "family": "dipole layers between amorphous silica and largely crystalline hafnia", "design": {"dopant": "Ba", "codopant": "Ag", "share": 25}, "added_cations_1e14_per_cm2": {"Ag": 1.81, "Ba": 5.44}, "method": "Learned potentials made this structure. NEP89 quenched the two films, and PET-MAD relaxed them, and then, with every mass set to 25 u, melted the middle of the stack at 5000 K, held it at 3200 K for 4.5 ps, cooled it to 1400 K in 9 ps and then to 100 K, and relaxed it. r²SCAN at 500 eV (PAW, Γ point, dipole correction) then relaxed it for up to 12 steps, towards 0.12 eV/Å. Atoms tagged 0 stayed where the potentials put them, and those tagged 2 moved as one body. The undoped stacks' and crystalline oxides' values were calculated beforehand in the DFT code, with the same PAW files. A threshold shift is the vacuum step of a blank, which is the same stack with a layer of HfO₂, less this stack's.", "check_against_measurements": "This method missed its check: for six elements, differences between mean shifts were 0.32 V off, where 0.25 was allowed and predicting no change gives 0.44. That supports a large change's direction, and not its size. The other quantities are unchecked. No measured shift was compared for Ag. No measured shift was compared for Ba.", "limits": "There is no silicon channel, gate metal or fixed charge, and the layer was put at the interface by hand. The potentials have no explicit long-range electrostatics. PET-MAD's energies favour large dipoles more than r²SCAN's do, so it probably exaggerates differences between layers. The slab's free faces can set its gap. The melt's height is fixed by an assumed volume for each oxide, which the added thickness mostly repeats.", "note": "This is one small glass. Its step scatters from glass to glass by 0.6 to 1.2 V, depending on the layer, so only the mean of many is a prediction. A state's shares are as the DFT code divides it among the atoms, and another division would give other shares.", "zero_of_the_shifts": "The blank only adds HfO₂ to HfO₂, which should shift nothing, yet its vacuum step lies 0.26 ± 0.05 V from that of the stack with no layer, for an unknown cause. So the zero of these shifts is unsure by about that much, and those from the blank were mostly more negative than the measured ones.", "threshold_shift_of_all_cells_V": {"mean": -1.365, "standard_error": 0.095, "cells": 126, "mean_from_the_stack_with_no_layer": -1.102}, "r2SCAN": {"vacuum_step_hafnia_less_silica_eV": 0.973, "slab_gap_eV": 2.976, "highest_filled_state_shares": {"O": 0.96, "Si": 0.0, "Hf": 0.04, "Ba": 0.0, "Ag": 0.0}, "lowest_empty_state_shares": {"O": 0.65, "Si": 0.2, "Hf": 0.01, "Ba": 0.05, "Ag": 0.09}, "threshold_shift_V": -2.798, "largest_force_left_eV_per_angstrom": 0.406, "dopants": {"Ag": {"effective_coordination_number": 2.94, "oxygen_bond_angstrom": 2.269, "share_of_its_oxygens_on_Si": 0.5, "share_of_its_oxygens_on_Hf": 0.5}, "Ba": {"effective_coordination_number": 4.75, "oxygen_bond_angstrom": 2.68, "share_of_its_oxygens_on_Si": 0.3, "share_of_its_oxygens_on_Hf": 0.74}}, "Si_O_Si_bridges": 45, "oxygens_on_one_Si": 6, "O_O_bonds": 0}, "structure_from_the_learned_potentials": {"cell_angstrom": [10.5, 10.5, 29.0], "elements": "O Si O O O O O O Si Si O O O Si O O O Si O O Si O O O Si Si O Si Si Si Si O O O O O O Si Si O Si O Si O O O O O Si Si O O O Si O O O Si O O Si O Si O O Si Si O O O O O Hf O O O Hf O O O O O O O O O Hf O Hf O O O O O O O Hf O O O O O Hf O Hf O O O Hf O Hf Hf Hf O O O Hf O Hf Hf O O O Hf Hf O Hf O Hf O O Hf O O O Hf O Hf Hf Hf O Hf O O Ba Ba Ag Ag Ba Ba O O Ba O Ba O O O O", "tags": "110000110001111101010001101100011000100010010101110001001001010101101000212111222211222212122122111221111212222212121111211221222122111112122111111111111111111", "positions_angstrom": [[8.377, 4.204, 12.254], [0.775, 1.17, 9.159], [7.84, 9.416, 5.524], [8.157, 5.403, 7.314], [1.144, 0.239, 5.771], [3.814, 4.537, 5.512], [7.526, 8.882, 10.143], [6.996, 0.894, 9.476], [5.002, 1.686, 6.047], [2.759, 5.348, 6.474], [5.724, 2.92, 5.301], [4.663, 1.616, 11.872], [5.098, 9.87, 10.296], [4.85, 10.46, 11.845], [6.775, 5.918, 11.156], [4.291, 6.717, 12.265], [7.448, 3.324, 8.822], [8.304, 5.363, 11.158], [1.737, 1.59, 7.893], [6.029, 10.188, 12.855], [8.158, 5.497, 5.686], [0.932, 2.723, 5.573], [3.029, 6.828, 5.893], [9.069, 5.003, 9.745], [8.775, 8.352, 11.086], [9.995, 9.21, 8.577], [10.051, 8.585, 10.061], [1.444, 3.093, 11.222], [6.322, 9.556, 6.09], [4.019, 7.942, 6.509], [8.679, 4.283, 8.364], [4.69, 5.711, 9.938], [9.019, 6.797, 11.453], [1.177, 5.092, 6.373], [6.14, 9.698, 7.708], [0.122, 8.522, 5.528], [0.931, 4.468, 11.825], [4.744, 5.787, 8.371], [5.435, 4.437, 5.755], [9.903, 0.354, 8.626], [5.211, 5.71, 11.485], [5.652, 0.36, 5.43], [0.051, 3.935, 6.151], [4.997, 4.181, 12.095], [9.838, 3.474, 7.546], [5.259, 2.974, 9.805], [8.956, 8.503, 7.564], [1.541, 0.213, 10.274], [1.856, 0.305, 11.898], [6.302, 2.231, 8.877], [4.578, 7.365, 7.945], [5.369, 8.294, 5.677], [9.338, 4.465, 5.197], [0.005, 8.843, 13.408], [8.583, 6.984, 5.286], [2.973, 9.179, 6.418], [0.464, 2.509, 10.035], [1.333, 9.26, 6.375], [5.412, 1.902, 7.592], [2.924, 3.385, 10.606], [9.041, 8.372, 5.942], [0.909, 7.597, 12.962], [1.845, 1.586, 6.274], [9.031, 9.038, 12.545], [5.596, 4.886, 7.318], [4.404, 3.012, 11.131], [6.432, 9.869, 9.358], [3.397, 1.702, 5.864], [0.768, 10.18, 12.875], [3.217, 5.222, 8.057], [0.969, 8.95, 7.932], [6.674, 5.241, 5.057], [6.39, 7.718, 23.517], [3.223, 0.66, 17.856], [10.346, 5.98, 23.89], [2.291, 9.258, 16.129], [9.782, 0.815, 19.411], [9.189, 9.485, 20.217], [2.288, 9.476, 23.938], [5.093, 9.467, 23.887], [2.607, 4.221, 22.114], [10.387, 4.232, 21.927], [3.909, 7.541, 17.862], [6.41, 2.852, 19.574], [2.289, 5.97, 23.931], [7.863, 0.722, 22.126], [6.389, 0.719, 23.514], [7.535, 9.472, 23.943], [7.774, 4.362, 19.689], [10.394, 0.723, 21.93], [6.144, 5.409, 19.312], [10.339, 2.483, 23.881], [2.612, 0.721, 22.122], [7.022, 2.537, 16.146], [5.144, 7.713, 21.928], [7.865, 7.726, 22.132], [0.569, 8.781, 16.897], [3.274, 10.029, 12.171], [0.148, 2.855, 17.989], [5.136, 4.218, 21.921], [2.283, 2.475, 23.932], [5.824, 10.343, 17.702], [4.076, 9.38, 17.092], [9.354, 7.679, 17.888], [9.598, 5.886, 16.776], [10.395, 7.737, 21.938], [4.938, 8.853, 15.459], [7.859, 4.227, 22.12], [3.727, 5.97, 22.404], [7.53, 2.472, 23.932], [8.977, 5.976, 22.416], [1.139, 4.224, 23.51], [6.231, 1.809, 17.821], [5.142, 0.714, 21.926], [8.288, 6.674, 15.586], [5.092, 5.963, 23.882], [2.385, 6.471, 18.688], [1.168, 1.63, 19.93], [10.046, 7.609, 19.779], [4.588, 4.102, 19.462], [5.088, 2.471, 23.879], [1.305, 8.21, 18.965], [8.563, 4.537, 17.886], [1.145, 7.726, 23.52], [1.14, 0.725, 23.515], [0.56, 5.749, 19.499], [3.728, 9.471, 22.409], [7.535, 5.969, 23.941], [8.972, 2.476, 22.407], [3.651, 5.931, 20.204], [10.345, 9.484, 23.901], [3.723, 2.472, 22.402], [3.747, 9.516, 20.293], [2.481, 4.297, 18.634], [0.082, 10.448, 17.835], [9.048, 2.568, 16.575], [8.284, 1.379, 18.142], [6.385, 4.22, 23.509], [2.949, 0.715, 19.78], [8.981, 9.476, 22.421], [2.613, 7.724, 22.125], [0.724, 3.678, 19.677], [3.784, 2.424, 20.32], [8.68, 6.119, 20.338], [1.781, 6.662, 10.785], [3.155, 7.413, 14.453], [8.153, 5.447, 13.975], [0.249, 4.361, 13.788], [7.375, 2.016, 13.449], [6.028, 7.95, 19.639], [10.184, 8.878, 14.997], [10.133, 4.193, 15.734], [2.345, 2.696, 16.576], [4.69, 3.154, 17.672], [7.39, 9.132, 15.241], [9.233, 1.463, 15.039], [1.09, 6.632, 16.779], [1.767, 1.893, 12.292], [9.239, 2.774, 20.257]]}, "structure_after_r2SCAN": {"cell_angstrom": [10.5, 10.5, 29.0], "elements": "O Si O O O O O O Si Si O O O Si O O O Si O O Si O O O Si Si O Si Si Si Si O O O O O O Si Si O Si O Si O O O O O Si Si O O O Si O O O Si O O Si O Si O O Si Si O O O O O Hf O O O Hf O O O O O O O O O Hf O Hf O O O O O O O Hf O O O O O Hf O Hf O O O Hf O Hf Hf Hf O O O Hf O Hf Hf O O O Hf Hf O Hf O Hf O O Hf O O O Hf O Hf Hf Hf O Hf O O Ba Ba Ag Ag Ba Ba O O Ba O Ba O O O O", "tags": "110000110001111101010001101100011000100010010101110001001001010101101000212111222211222212122122111221111212222212121111211221222122111112122111111111111111111", "positions_angstrom": [[8.465, 4.001, 12.126], [0.743, 1.209, 9.146], [7.84, 9.416, 5.524], [8.157, 5.403, 7.314], [1.144, 0.239, 5.771], [3.814, 4.537, 5.512], [7.404, 8.792, 10.036], [6.95, 0.864, 9.504], [5.002, 1.686, 6.047], [2.759, 5.348, 6.474], [5.724, 2.92, 5.301], [4.576, 1.559, 11.813], [4.954, 9.858, 10.202], [4.722, 10.416, 11.785], [6.679, 5.753, 11.522], [4.105, 6.741, 12.186], [7.448, 3.324, 8.822], [8.231, 5.295, 11.236], [1.737, 1.59, 7.893], [5.955, 10.059, 12.684], [8.158, 5.497, 5.686], [0.932, 2.723, 5.573], [3.029, 6.828, 5.893], [8.942, 5.074, 9.739], [8.65, 8.296, 10.987], [9.995, 9.21, 8.577], [9.973, 8.498, 10.006], [1.443, 3.172, 11.09], [6.322, 9.556, 6.09], [4.019, 7.942, 6.509], [8.679, 4.283, 8.364], [4.849, 5.726, 9.916], [8.847, 6.791, 11.503], [1.177, 5.092, 6.373], [6.14, 9.698, 7.708], [0.122, 8.522, 5.528], [1.091, 4.637, 11.584], [4.744, 5.787, 8.371], [5.435, 4.437, 5.755], [9.903, 0.354, 8.626], [5.068, 5.675, 11.541], [5.652, 0.36, 5.43], [0.051, 3.935, 6.151], [4.641, 4.175, 12.086], [9.838, 3.474, 7.546], [5.338, 3.003, 9.871], [8.956, 8.503, 7.564], [1.493, 0.256, 10.25], [1.762, 0.4, 11.882], [6.302, 2.228, 8.894], [4.578, 7.365, 7.945], [5.369, 8.294, 5.677], [9.338, 4.465, 5.197], [-0.215, 8.997, 13.253], [8.583, 6.984, 5.286], [2.973, 9.179, 6.418], [0.365, 2.546, 9.993], [1.333, 9.26, 6.375], [5.412, 1.902, 7.592], [2.89, 3.172, 10.341], [9.041, 8.372, 5.942], [0.711, 7.763, 12.846], [1.845, 1.586, 6.274], [8.882, 9.218, 12.288], [5.596, 4.886, 7.318], [4.316, 2.947, 11.082], [6.338, 9.848, 9.352], [3.397, 1.702, 5.864], [0.557, 10.365, 12.781], [3.217, 5.222, 8.057], [0.969, 8.95, 7.932], [6.674, 5.241, 5.057], [5.765, 7.805, 22.944], [2.712, 0.75, 17.313], [9.721, 6.067, 23.318], [1.796, 9.367, 15.58], [9.228, 0.958, 18.945], [8.566, 9.591, 19.657], [1.663, 9.563, 23.365], [4.468, 9.554, 23.314], [1.981, 4.308, 21.541], [9.762, 4.319, 21.354], [3.296, 7.604, 17.298], [5.83, 2.892, 18.863], [1.664, 6.057, 23.359], [7.237, 0.809, 21.553], [5.763, 0.806, 22.941], [6.909, 9.559, 23.37], [7.161, 4.418, 19.148], [9.768, 0.81, 21.357], [5.53, 5.446, 18.707], [9.713, 2.57, 23.308], [1.987, 0.808, 21.55], [6.74, 2.527, 15.36], [4.518, 7.8, 21.356], [7.24, 7.813, 21.56], [0.133, 8.93, 16.538], [3.132, 10.05, 12.127], [-0.388, 2.927, 17.538], [4.511, 4.305, 21.348], [1.657, 2.562, 23.36], [5.329, 10.481, 16.958], [3.554, 9.464, 16.559], [8.821, 7.92, 17.324], [9.113, 6.021, 16.412], [9.77, 7.824, 21.365], [4.418, 8.712, 15.01], [7.234, 4.314, 21.548], [3.102, 6.057, 21.831], [6.904, 2.559, 23.359], [8.352, 6.063, 21.844], [0.514, 4.311, 22.937], [5.764, 1.924, 17.06], [4.517, 0.801, 21.353], [7.774, 6.58, 15.143], [4.466, 6.05, 23.31], [1.796, 6.554, 18.202], [0.595, 1.826, 19.517], [9.409, 7.732, 19.263], [3.997, 4.111, 18.76], [4.462, 2.558, 23.306], [0.733, 8.268, 18.577], [7.985, 4.584, 17.349], [0.519, 7.813, 22.948], [0.514, 0.812, 22.942], [-0.142, 5.825, 18.779], [3.103, 9.558, 21.836], [6.909, 6.056, 23.368], [8.347, 2.563, 21.834], [3.067, 5.998, 19.654], [9.719, 9.571, 23.328], [3.098, 2.559, 21.83], [3.144, 9.606, 19.694], [1.912, 4.386, 18.057], [-0.165, 10.6, 17.551], [8.645, 2.784, 16.117], [7.806, 1.441, 17.524], [5.759, 4.307, 22.936], [2.32, 0.798, 19.211], [8.356, 9.563, 21.848], [1.988, 7.81, 21.552], [0.206, 3.804, 19.183], [3.202, 2.502, 19.715], [8.044, 6.226, 19.747], [1.871, 7.0, 10.761], [2.732, 7.004, 14.493], [7.24, 4.672, 14.098], [0.03, 4.682, 13.431], [8.032, 1.437, 12.845], [5.424, 7.948, 19.121], [9.66, 9.068, 14.724], [9.761, 4.445, 15.324], [1.577, 2.504, 15.885], [4.181, 3.218, 16.917], [6.874, 8.951, 15.013], [9.554, 1.768, 14.764], [0.62, 6.827, 16.31], [1.699, 2.009, 12.239], [8.604, 2.868, 19.703]]}, "run_times": ["melt and quench of 2 cells with the learned potential PET-MAD, 64 runs (159 atoms): 2,078 to 5,082 s each on 4 vCPUs (AMD EPYC, Intel Xeon).", "r²SCAN relaxation, 126 runs (159 atoms): 127 to 819 s each on 16 vCPUs (AMD EPYC, Intel Xeon).", "HSE06 single point, 4 runs (159 atoms): 568 to 1,014 s each on 16 vCPUs (AMD EPYC, Intel Xeon)."]}